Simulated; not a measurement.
{"formula": "Cu3Ag2In8", "space_group": "Cmmm", "property": "relaxed structure and formation energy", "method": {"name": "r²SCAN", "program": "dft", "known_error": "On alloys and other crystals with few anions or none in our tests, it missed measured formation enthalpies by 0.05 eV per atom and volumes by 1.5% on average. Its competing phases and elements may have used any of our builds. Put on one zero, their energies agreed within 0.13 meV per atom in nine of ten, but about one magnetic run in fifty ended in another state."}, "notes": ["The hull is built from a list of measured and predicted phases of these elements, in the same method. Most of those were relaxed by a learned potential and then loosely by DFT, which in a few left the potential's cell as it was.", "In our tests the cohesive energies of 22 transition metals missed by 0.4 eV per atom on average, and a compound carries its elements' errors in proportion.", "The states at the Fermi level are averaged over about 0.1 eV.", "A label such as Cu1 counts that element's sites, in the structure's order.", "The formation energy is relative to fcc Cu, fcc Ag and tetragonal In.", "Our list of phases has no other structure of this formula, so none was compared."], "structure": {"cell": {"a": 9.059, "b": 13.321, "c": 4.545}, "sites": [["Cu", "2a", 0, 0, 0], ["Cu", "4h", 0.247, 0, 0.5], ["Ag", "4i", 0, 0.2513, 0], ["In", "4j", 0, 0.1247, 0.5], ["In", "4j", 0, 0.3838, 0.5], ["In", "8p", 0.2448, 0.3801, 0]], "relaxed_in": "r²SCAN", "before_relaxation": {"source": "a calculated one from the Alexandria database", "space_group": "P2/m", "cell": {"a": 8.286, "b": 4.54, "c": 8.358, "beta": 113.28}, "sites": [["Cu", "1a", 0, 0, 0], ["Cu", "2n", 0.2419, 0.5, 0.2378], ["Ag", "2m", 0.2523, 0, 0.7409], ["In", "2m", 0.1342, 0, 0.3699], ["In", "2m", 0.373, 0, 0.1284], ["In", "2n", 0.1279, 0.5, 0.8715], ["In", "2n", 0.3862, 0.5, 0.612]]}}, "values": {"formation_energy_eV_per_atom": 0.0, "energy_above_hull_meV_per_atom": 73, "cohesive_energy_eV_per_atom": 2.82, "band_gap_eV": 0.0, "states_at_fermi_level_per_eV_per_atom": 0.32, "unenhanced_sommerfeld_coefficient_mJ_per_K2_per_mol_of_atoms": 0.75, "density_g_per_cm3": 8.02, "volume_Å3_per_atom": 21.1, "magnetic_order": "none", "dimensions_of_bonding": 3, "is_polar": false, "nearest_neighbours_Å": {"Cu–In": 2.77, "Ag–In": 2.8}, "neighbours": {"Cu1": "8 In at 2.81 Å, 4 Cu at 3.19 Å and 2 Ag at 3.35 Å", "Cu2": "8 In (2 at 2.77, 4 at 2.78 and 2 at 2.79 Å) and 2 Cu at 3.19 Å", "Ag": "8 In at 2.80 to 2.90 Å and 1 Cu at 3.35 Å", "In1": "4 Cu (2 at 2.79 and 2 at 2.81 Å), 2 Ag at 2.83 Å and 6 In (4 at 3.24, 1 at 3.32 and 1 at 3.45 Å)", "In2": "2 Cu at 2.77 Å, 2 Ag at 2.88 Å and 6 In (1 at 3.10, 4 at 3.18 and 1 at 3.45 Å)", "In3": "3 Cu (2 at 2.78 and 1 at 2.81 Å), 2 Ag at 2.80 and 2.90 Å and 6 In at 3.18 to 3.47 Å"}, "lowest_mixture_of_other_formulas": [{"formula": "CuIn2", "space_group": "Fm-3m", "share_of_atoms": 0.692, "formation_energy_eV_per_atom": -0.078, "structure_is_by_analogy": true}, {"formula": "AgIn2", "space_group": "Fm-3m", "share_of_atoms": 0.185, "formation_energy_eV_per_atom": -0.066, "structure_is_by_analogy": true}, {"formula": "Ag3In", "space_group": "Pmmn", "share_of_atoms": 0.123, "formation_energy_eV_per_atom": -0.054, "structure_is_by_analogy": true}], "energy_above_that_mixture_meV_per_atom": 73}, "notes_on_the_results": {"notes": ["DFT reaches this structure both by itself and after a learned potential has taken the relaxation's first steps. No distortion of lower symmetry was looked for, except any that an order of spins or orbitals brings, so the crystal may be unstable against one.", "The crystal's relaxation began in space group P2/m with 13 atoms in the primitive cell, and ended within 0.03 Å of the higher symmetry of space group Cmmm.", "The AgIn₂ in the mixture lies 19 meV per atom below a measured form, which is in space group I4/mcm (COD 1509415).", "No lower state came from starting with parallel spins."]}, "run_times": {"relaxation_and_ground_state": ["The learned potential PET-MAD, first guess at the structure, which DFT may not use (13 atoms): 13 s on 4 vCPUs (AMD EPYC).", "r²SCAN single point, 3 runs (13 atoms): from 16 s (120 k-points, light settings) to 23 s (32 k-points, spin-polarised) on 4 vCPUs (Intel Xeon), summing to 60 s.", "r²SCAN single point, 2 runs (13 atoms, 120 k-points, spin-polarised, light settings): 13 to 16 s each on 16 vCPUs (Intel Xeon).", "r²SCAN relaxation, 3 runs (13 atoms): from 11 s (54 k-points, 6 steps) to 61 s (324 k-points, 7 steps) on 16 vCPUs, summing to 88 s.", "r²SCAN single point with band energies (13 atoms, 144 k-points, bands at 222 k-points): 21 s on 16 vCPUs (Intel Xeon).", "Together these used 42 vCPU-minutes."]}}